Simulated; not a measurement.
{"formula": "YFeIn4", "space_group": "Cmcm", "property": "electric field gradients and quadrupole couplings", "method": {"name": "r²SCAN", "program": "dft", "known_error": "In our tests on 74 crystals, none a known magnet or with a U, 83 quadrupole couplings lay typically 10% from the measured ones, but small ones can be far off, and in four salts with nearly degenerate d orbitals Fe's Mössbauer splittings were mostly 1.6 to 3 times too large."}, "notes": ["The gradients are for atoms at rest. Vzz is the tensor's principal value of largest size. A coupling is the size of eQVzz/h, for the isotope's tabulated quadrupole moment Q (Stone, IAEA, INDC(NDS)-0833, 2021). A site's number counts its element's sites in the structure's order.", "Spin–orbit coupling is left out, which can move the gradients at and beside In. In our tests it moved some heavy elements' by next to nothing, and Bi's in Bi₂Se₃ by over half.", "The gradients are those of the magnetic state, whose order, uneven filling of the orbitals or slight distortion can give a site a gradient or an asymmetry that the structure's symmetry forbids. Where it makes a site's atoms differ, the largest is given. An NQR line leaves out the hyperfine field of that order, which would split it.", "The remaining notes are on the crystal's structure and ground state.", "r²SCAN puts the magnetic metals Cr, Fe and Co too low in energy beside many of their compounds, so one that has been made can seem unstable, most of all where that element is among its competing phases.", "r²SCAN can give a metal moments that are too large, or that the real one lacks, and can choose the wrong order."], "caution": "Some of these results are doubtful; see the notes after them.", "values": {"sites": {"Y": {"Vzz_1e21_V_per_m2": 5.04, "asymmetry": 0.12}, "Fe": {"Vzz_1e21_V_per_m2": -3.83, "asymmetry": 0.64}, "In1": {"Vzz_1e21_V_per_m2": 6.62, "asymmetry": 0.62, "Vzz_axis": "at 68° to its shortest bond (to In)", "isotope": "115In", "quadrupole_coupling_size_MHz": 124, "highest_NQR_line_MHz": 19.9}, "In2": {"Vzz_1e21_V_per_m2": -16.0, "asymmetry": 0.05, "Vzz_axis": "along b (towards a neighbouring Fe)", "isotope": "115In", "quadrupole_coupling_size_MHz": 299, "highest_NQR_line_MHz": 49.9}, "In3": {"Vzz_1e21_V_per_m2": 9.87, "asymmetry": 0.64, "Vzz_axis": "at 44° to its shortest bond (to Fe)", "isotope": "115In", "quadrupole_coupling_size_MHz": 184, "highest_NQR_line_MHz": 29.7}}}, "structure": {"cell": {"a": 4.347, "b": 16.634, "c": 7.51}, "sites": [["Y", "4c", 0, 0.3718, 0.25], ["Fe", "4c", 0, 0.7285, 0.25], ["In", "4a", 0, 0, 0], ["In", "4c", 0, 0.5687, 0.25], ["In", "8f", 0, 0.1842, 0.0478]], "relaxed_in": "r²SCAN", "starting_structure": "a guess, made by putting other elements into a known structure and scaling its cell"}, "ground_state": {"method": "r²SCAN", "program": "dft", "energy_above_hull_meV_per_atom": 147, "magnetic_order": "antiferromagnetic"}, "notes_on_the_results": {"notes": ["By Löwdin's projections, In1's p orbital along the axis of Vzz holds 0.60 electrons, and the two across it 0.70 each on average; In2's p orbital along the axis of Vzz holds 0.84 electrons, and the two across it 0.62 each on average; In3's p orbital along the axis of Vzz holds 0.67 electrons, and the two across it 0.82 each on average. These counts move charge from anions to cations, so they compare only between sites with like neighbours, and to about 0.03 electron. In our tests such counts followed large changes of a gradient, but not always those of about 10%.", "At Y and Fe, a coarser mesh of k-points may change the gradient by up to a quarter, or by 0.04 × 10²¹ V/m² where it is small."]}, "run_times": {"this_property": ["r²SCAN single point with electric field gradients, 2 runs (24 atoms, spin-polarised): 1.7 min (160 k-points) and 3.2 min (360 k-points) on 16 vCPUs (AMD EPYC).", "r²SCAN single point (24 atoms, 160 k-points, spin-polarised): 2.3 min on 16 vCPUs (AMD EPYC).", "Together these used 1.9 vCPU-hours."]}}